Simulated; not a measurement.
{"formula": "CsLaIn2Br6", "space_group": "R3", "property": "Bader charges", "method": {"name": "r²SCAN+rVV10, with Bader's analysis of the density", "program": "our DFT code", "known_error": "In our tests on over 100 crystals, our DFT code's and VASP's mean charges of an element differed by 0.01 e in the median, and by about 0.3 e at most, in perchlorates, where our DFT code's match a calculation with all the electrons."}, "notes": ["A Bader charge is not an oxidation state: in a salt it's usually smaller, and in an alloy it also counts how the atoms share the space.", "Our own script averages the atoms' charges, and gives any maximum of the density on a bond between two like atoms of a non-metal or metalloid to those atoms.", "The remaining notes are on the crystal's structure and ground state.", "The gap of a halide in r²SCAN+rVV10 is typically 25 to 35% too narrow, by our tests."], "caution": "The crystal's structure or ground state is in some doubt; see the notes after the results.", "structure": {"cell": {"a": 8.462, "c": 18.9}, "sites": [["Cs", "3a", 0, 0, 0], ["La", "3a", 0, 0, 0.4569], ["In", "3a", 0, 0, 0.2345], ["In", "3a", 0, 0, 0.7584], ["Br", "9b", 0.0603, 0.3316, 0.5297], ["Br", "9b", 0.0441, 0.7657, 0.3506]], "relaxed_in": "r²SCAN+rVV10", "starting_structure": "a calculated one from the Alexandria database"}, "values": {"mean_charges_e": {"Cs": 0.85, "La": 2.01, "In": 0.73, "Br": -0.72}, "mean_basin_volumes_Å3": {"Cs": 40.6, "La": 22.6, "In": 34.1, "Br": 42.2}}, "ground_state": {"method": "r²SCAN+rVV10", "program": "our DFT code", "energy_above_hull_meV_per_atom": 86, "magnetic_order": "none"}, "notes_on_the_results": {"notes": ["The remaining notes are on the crystal's structure and ground state.", "The crystal's relaxation moved far from the starting structure."]}, "run_times": {"this_property": ["Our DFT code, r²SCAN+rVV10 single point with Bader charges (10 atoms, 98 k-points): 35 s on 4 vCPUs (Intel Xeon)."]}}